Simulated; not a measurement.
{"material": "amorphous Nb₃₈Ti₂₈W₁₈Zr₁₆ oxide", "family": "optical oxide films and glasses", "design": {"base": "Nb", "second": "Ti", "second_percent": 28, "third": "Zr", "third_percent": 16, "fourth": "W", "fourth_percent": 18}, "nominal_atomic_percent": {"Nb": 11.28, "O": 70.33, "Ti": 8.31, "W": 5.34, "Zr": 4.75}, "method": "One cell of this glass, which learned potentials quenched from the melt and DFT then relaxed. One cell's values scatter about the glass's. Springs kept the hot anions from pairing. So fast a quench leaves more disorder than a real glass has, and the composition may really crystallise or unmix. VASP then calculated the cells in r²SCAN+rVV10 at one k-point, without spin. A cell counts as relaxed if no force is over 0.15 eV/Å. A learned potential proposes how the ions follow a strain or a field, and directions in which it slides are pinned. That can leave one cell's modulus a fifth too high. The moduli are Voigt's averages, an upper bound. Neighbours are counted within 1.32 times the cation's usual distance to its three nearest anions, and their means are over the cations. The mean bond length averages each kind of bond's median. The formation energy is from the elements' crystals and molecules, whose runs had their own cutoff and k-meshes, with no correction. The electrons' responses are plain r²SCAN's. The spectrum is of independent electrons on a finer mesh, with the empty bands raised by HSE06's shift. Tauc's line is fitted where α is 30,000 to 200,000 per cm, and no gap is given where it ends well below the cells' lowest transitions. The index is at 633 nm, from ε∞ in a finite field, with that spectrum's dispersion.", "check_against_measurements": {"summary": "Against measurements on dense films and bulk glasses of oxides and oxynitrides, this method's mean error, and its root-mean-square error in a change, were: density 1% low and 5% (45 cases); Young's modulus 18% low and 21% (29 cases); index 1% high and 3% (34 cases); dielectric constant κ 3% low and 37% (76 cases); Tauc gap 13% low and 23% (31 cases, and 1 with no value). Over amorphous materials of all sorts, they were 1% high and 2% for 50 bond lengths, and 1% high and 13% for 53 coordination numbers. No formation energy or thermal conductivity was compared.", "properties": {"density": {"bar": "met", "least_change_taken_as_resolved": "12%"}, "Young's modulus": {"bar": "missed, with an error in a change of 21% (23% among films), against a bar of 11% and 64% for predicting no change", "least_change_taken_as_resolved": "26%"}, "refractive index": {"bar": "missed, with an error in a change of 4.1% among films, against a bar of 3.5% and 19% for predicting no change", "least_change_taken_as_resolved": "7%"}, "dielectric constant κ": {"bar": "missed, with an error in a change of 37% (45% among films), against a bar of 15% and 90% for predicting no change", "least_change_taken_as_resolved": "57%"}, "Tauc gap": {"bar": "missed, with an error in a change of 23%, against a bar of 9% and 39% for predicting no change", "least_change_taken_as_resolved": "26%"}, "mean bond length": {"bar": "missed, with an error in a change of 2.7% among films, against a bar of 2% and 22% for predicting no change", "least_change_taken_as_resolved": "4%"}, "mean coordination number": {"bar": "missed, with an error in a change of 13% (15% among films), against a bar of 10% and 69% for predicting no change", "least_change_taken_as_resolved": "17%"}}}, "atoms_in_the_cell": {"Nb": 10, "O": 69, "Ti": 8, "W": 6, "Zr": 5}, "density_g_per_cm3": 5.036, "youngs_modulus_gpa": 89.463, "mean_coordination": 5.655, "mean_bond_length_angstrom": 1.961, "formation_energy_ev_per_atom": -2.935, "static_dielectric_constant": 21.628, "refractive_index": 2.207, "tauc_gap_ev": 4.07, "bulk_modulus_gpa": 71.668, "shear_modulus_gpa": 34.623, "electronic_dielectric_constant": 4.612, "hse06_gap_between_levels_at_gamma_ev": 4.223, "failures": [], "structure_from_the_learned_potential": {"cubic_cell_side_angstrom": 10.937, "positions_angstrom": {"Nb": [[10.229, 5.162, 2.027], [0.333, 10.889, 6.549], [5.367, 10.925, 2.019], [3.967, 7.469, 2.955], [7.074, 1.039, 4.312], [4.351, 4.177, 4.307], [6.048, 1.549, 7.841], [0.154, 3.078, 9.902], [3.462, 1.978, 10.337], [1.965, 1.809, 4.755]], "O": [[8.572, 1.108, 0.039], [9.98, 6.073, 0.324], [3.661, 2.752, 5.292], [3.754, 6.009, 4.124], [6.149, 3.957, 4.026], [5.454, 8.002, 4.607], [7.574, 6.132, 3.78], [2.235, 4.877, 6.471], [7.694, 8.399, 10.06], [6.921, 3.226, 7.945], [2.306, 8.292, 3.54], [4.063, 5.357, 8.547], [5.743, 7.606, 2.128], [0.174, 1.197, 9.816], [5.332, 5.544, 6.144], [1.803, 3.323, 8.649], [9.772, 7.286, 8.668], [1.209, 3.454, 4.498], [0.153, 9.411, 5.442], [3.67, 3.781, 2.672], [0.564, 6.677, 5.24], [0.217, 10.056, 8.21], [9.865, 1.018, 7.028], [0.423, 9.664, 2.9], [4.229, 3.954, 10.771], [7.715, 5.437, 8.691], [6.979, 3.37, 10.79], [5.999, 7.815, 8.154], [6.688, 10.143, 3.388], [3.313, 6.559, 1.507], [2.517, 0.789, 3.306], [2.626, 0.624, 9.51], [6.648, 10.274, 0.773], [7.251, 1.761, 2.178], [9.145, 10.779, 2.273], [2.662, 9.047, 8.971], [0.797, 8.028, 10.509], [9.315, 8.58, 4.012], [10.353, 4.737, 9.109], [4.893, 10.61, 8.114], [8.521, 9.622, 7.878], [8.447, 4.126, 2.211], [1.554, 5.25, 10.296], [7.245, 0.689, 8.829], [6.18, 1.23, 5.977], [0.163, 0.906, 4.602], [10.704, 6.849, 2.672], [6.094, 6.131, 10.687], [10.334, 4.365, 6.732], [0.957, 4.52, 2.039], [8.035, 4.633, 6.067], [5.26, 1.179, 3.459], [1.903, 2.75, 0.233], [4.049, 8.097, 6.91], [7.464, 7.501, 6.289], [9.35, 2.635, 8.928], [4.483, 1.12, 0.697], [1.351, 6.569, 8.266], [9.912, 9.968, 10.498], [9.909, 4.772, 4.077], [2.0, 0.888, 6.434], [8.225, 2.554, 4.401], [2.015, 10.324, 0.871], [4.099, 9.574, 2.398], [4.667, 2.447, 8.825], [10.023, 3.312, 0.599], [8.458, 10.921, 4.964], [8.089, 8.259, 1.57], [4.939, 8.655, 10.302]], "Ti": [[8.534, 9.918, 0.79], [6.399, 7.792, 0.281], [0.445, 4.873, 5.467], [8.031, 8.043, 8.267], [8.788, 4.2, 7.942], [0.291, 7.965, 4.025], [9.915, 10.456, 3.885], [2.163, 10.063, 2.581]], "W": [[2.338, 5.042, 8.238], [8.042, 4.45, 4.332], [8.166, 2.625, 0.923], [5.658, 7.254, 6.274], [0.034, 6.602, 9.788], [4.385, 8.99, 8.59]], "Zr": [[1.134, 10.116, 10.055], [2.767, 4.646, 1.001], [5.892, 4.557, 9.451], [9.306, 0.405, 8.917], [7.41, 8.167, 3.488]]}}, "structure_relaxed_by_dft": {"cubic_cell_side_angstrom": 10.944, "positions_angstrom": {"Nb": [[10.227, 5.173, 2.042], [0.348, 10.902, 6.546], [5.37, 0.006, 2.009], [3.969, 7.478, 2.951], [7.076, 1.048, 4.311], [4.356, 4.198, 4.343], [6.04, 1.555, 7.845], [0.145, 3.074, 9.93], [3.441, 1.978, 10.327], [1.993, 1.815, 4.748]], "O": [[8.574, 1.108, 0.024], [10.001, 6.051, 0.321], [3.679, 2.753, 5.315], [3.747, 6.028, 4.128], [6.156, 3.953, 4.034], [5.454, 7.999, 4.616], [7.597, 6.145, 3.78], [2.241, 4.863, 6.49], [7.694, 8.412, 10.066], [6.914, 3.233, 7.958], [2.3, 8.304, 3.534], [4.069, 5.371, 8.561], [5.75, 7.618, 2.129], [0.163, 1.199, 9.816], [5.315, 5.521, 6.134], [1.817, 3.315, 8.688], [9.777, 7.292, 8.683], [1.229, 3.465, 4.489], [0.153, 9.422, 5.434], [3.67, 3.8, 2.702], [0.585, 6.679, 5.234], [0.238, 10.061, 8.2], [9.886, 1.035, 7.037], [0.423, 9.675, 2.895], [4.226, 3.94, 10.788], [7.722, 5.443, 8.691], [6.986, 3.378, 10.795], [5.995, 7.819, 8.161], [6.694, 10.158, 3.385], [3.316, 6.564, 1.501], [2.537, 0.797, 3.289], [2.601, 0.626, 9.502], [6.654, 10.289, 0.773], [7.236, 1.752, 2.171], [9.159, 10.801, 2.261], [2.665, 9.033, 9.002], [0.791, 8.029, 10.546], [9.323, 8.6, 4.004], [10.373, 4.736, 9.122], [4.886, 10.625, 8.132], [8.535, 9.621, 7.873], [8.44, 4.133, 2.21], [1.583, 5.276, 10.292], [7.247, 0.69, 8.822], [6.206, 1.228, 5.989], [0.18, 0.91, 4.606], [10.684, 6.856, 2.688], [6.102, 6.132, 10.686], [10.357, 4.365, 6.741], [0.955, 4.542, 2.034], [8.037, 4.63, 6.071], [5.263, 1.175, 3.475], [1.892, 2.754, 0.247], [4.049, 8.094, 6.922], [7.461, 7.478, 6.316], [9.346, 2.651, 8.942], [4.464, 1.113, 0.688], [1.338, 6.576, 8.265], [9.915, 9.972, 10.493], [9.913, 4.764, 4.097], [2.014, 0.895, 6.427], [8.25, 2.552, 4.38], [2.017, 10.342, 0.865], [4.105, 9.581, 2.395], [4.651, 2.446, 8.824], [10.035, 3.276, 0.628], [8.477, 10.935, 4.958], [8.092, 8.267, 1.561], [4.959, 8.666, 10.316]], "Ti": [[8.542, 9.934, 0.784], [6.409, 7.794, 0.285], [0.456, 4.88, 5.467], [8.036, 8.044, 8.278], [8.794, 4.208, 7.942], [0.296, 7.985, 4.033], [9.921, 10.482, 3.882], [2.165, 10.072, 2.576]], "W": [[2.338, 5.043, 8.263], [8.039, 4.448, 4.328], [8.172, 2.621, 0.925], [5.653, 7.243, 6.281], [0.048, 6.604, 9.792], [4.389, 8.994, 8.605]], "Zr": [[1.124, 10.109, 10.058], [2.774, 4.639, 1.02], [5.886, 4.557, 9.459], [9.303, 0.412, 8.905], [7.416, 8.181, 3.486]]}}, "run_times": ["melt and quench on the learned potential PET-MAD-S 1.6 (with VASP's single points, to correct its pressure), 6 runs (98 to 101 atoms): 3,977 to 8,525 s each on 4 vCPUs (AMD EPYC, Intel Xeon).", "r²SCAN+rVV10 relaxation in VASP, 6 runs (98 to 101 atoms): 600 to 4,103 s each on 16 vCPUs (AMD EPYC, Intel Xeon).", "r²SCAN response to a field in VASP, 4 runs (98 to 101 atoms): 1,848 to 11,251 s each on 16 vCPUs (AMD EPYC, Intel Xeon).", "r²SCAN+rVV10 force constants in VASP, 4 runs (98 to 101 atoms): 913 to 1,241 s each on 16 vCPUs (AMD EPYC).", "r²SCAN+rVV10 elastic constants in VASP, 6 runs (98 to 101 atoms): 1,010 to 2,121 s each on 16 vCPUs (AMD EPYC, Intel Xeon).", "HSE06 levels in VASP, 4 runs (98 to 101 atoms): 352 to 788 s each on 16 vCPUs (AMD EPYC, Intel Xeon).", "r²SCAN optical spectrum in VASP, 4 runs (98 to 101 atoms): 720 to 1,583 s each on 16 vCPUs (AMD EPYC, Intel Xeon)."]}